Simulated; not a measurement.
{"step": "Mo(PF3)4* → Mo(PF3)3* + PF3*", "face": "tetragonal MoSi₂(110)", "about": "Part of a network of reactions for the thermal atomic layer deposition of MoSi2 on itself. The slab was cut from the crystal at rev-vdW-DF2's lattice (a = 3.215, c = 7.867 Å), and is 6.8 Å thick, with its lowest 50% of atoms held and Mo and Si outermost. In rev-vdW-DF2 its surface energy is 8% above that of the lowest face that was tried, (112), at chemical potentials midway between those of the film's equilibria with its two neighbouring solids. In rev-vdW-DF2's tests of this slab with Cl, CO and an adatom, a finer k-mesh than the energies' moved an energy of adsorption by up to 0.005 eV (0.2%), a wider cell (where the site was the same) by 0.007 eV (0.3%), and more held layers by 0.04 eV (2.1%), where the percentages are of those energies' mean size. The film is taken to be this form of the crystal, though it may grow in another, or be amorphous.", "method": "Plane-wave PAW DFT in our DFT code. rev-vdW-DF2 made the structures and vibrations, from starts that learned potentials proposed, and r²SCAN+rVV10, optB88-vdW and RPBE are single points on those structures. optB88-vdW is close kin to rev-vdW-DF2, so their agreement shows little, and RPBE has no dispersion, so it binds large fragments too weakly. A star marks what is adsorbed. Each fragment is alone in its cell on a clean face, where a film that grows is crowded and rough. Energies are electronic, with no zero-point energy unless they say so. The slab is Mo36Si72, with its lowest 54 atoms held, in a cell of 1.61 nm² by 25 Å, with a dipole correction. Its k-mesh is 2×2 shifted for structures and 3×3 shifted for energies, which are extrapolated from a Gaussian smearing of 0.2 eV. Each energy had a search for lower electronic states. rev-vdW-DF2's also tested for a magnet, and the other methods have spin only where it found one. Wavenumbers are with the slab held still, so by the reduced mass the stretch of a bond to one of its atoms is too low, by up to about half where that atom is much the lighter. Reactants and products are each at their lowest found, and apart, from runs that aren't among those timed here. Atoms count as bonded within 1.22 times the sum of their covalent radii plus 0.1 Å, and hollows of different stacking aren't told apart.", "search": "The learned potential PET-MAD began 18 scans and 40 guesses with the bonds half made, and refined the lowest, which it also tried at 24 other places. Another learned potential climbed from 32 copies of the lowest tops. DFT tried 3 of the lowest paths, and a lower one may exist. Moves between sites and conformers are taken to be faster than the step. One calculator jumped between all these structures, which is the likely cause of any warning on its trajectory's energy.", "known_errors": ["Against 15 barriers of small molecules on Ru, Rh, Ir and NiAl, derived from measurements (three are those of functionals that match molecular beams, one of them RPBE), the mean absolute error was 0.41 eV (46% of the mean size) in rev-vdW-DF2, 0.50 (55%) in r²SCAN+rVV10, 0.35 (39%) in optB88-vdW and 0.16 (18%) in RPBE. On average rev-vdW-DF2 put the 7 from the gas 0.56 eV (77%) too low, the 5 splittings on the surface 0.29 eV (31%) too low and the 3 recombinations 0.28 eV (22%) too high. In rev-vdW-DF2, 29 differences between them of over 0.2 eV (0.87 on average) were 58% off, and 86% had the right sign. So rev-vdW-DF2 missed our pass mark (0.2 eV and 25%, with differences under 50% off and 85% right in sign). RPBE met it. Trends between faces are barely tested. No measured case had a halogen, a precursor or a large ligand, or was on Mo or a silicide.", "In all 26 whole reactions that were checked against tabulated enthalpies (of metal halides, carbonyls and RuO₄), all four methods put the way from the gaseous precursor to the film too far uphill, by a mean 1.6 to 1.9 eV a molecule (47% to 57% of the mean size). Their spread doesn't show this error, and how it's shared among the steps is unknown.", "A random 162 steps were searched again on PET-MAD alone, about three times as hard and from another seed. In rev-vdW-DF2 its top was over 0.1 eV lower (about 14% of a typical barrier) in 24, and that much higher in 11. Only 10 of the lower ones were converged saddles that lead to the products, and those were at most 0.5 eV lower.", "As a test of the program alone, VASP made r²SCAN+rVV10 single points on the same structures for 1099 steps of smaller fragments without spin. Its barriers differed from our DFT code's by a mean 0.004 eV (0.6% of their mean size), and by at most 0.03."], "outcome": "In DFT a rough band between a minimum of the reactants and one of the products showed no saddle above both, so the top is the highest minimum on it.", "top_above_the_reactants_eV": {"rev-vdW-DF2": 0.32, "r²SCAN+rVV10": 0.37, "optB88-vdW": 0.33, "RPBE": 0.43, "range": "0.11 eV, 30% of their mean size (0.05 eV without RPBE)"}, "reaction_energy_eV": {"rev-vdW-DF2": -1.22, "r²SCAN+rVV10": -1.09, "optB88-vdW": -1.18, "RPBE": -1.37, "range": "0.28 eV, 23% of their mean size (0.13 eV without RPBE)", "signs": "agree"}, "rates": {"about": "By transition-state theory, at kT/h over the highest in free energy of the top and the two sides, with no tunnelling, diffusion or count of equivalent paths. Where two fragments meet, a constant is per site, and is to be multiplied by both coverages. The adsorbate's atoms vibrate harmonically on a rigid slab, with imaginary modes and those under 50 cm⁻¹ raised to that, which understates the entropy of what is loosely bound.", "°C": [200, 300, 400], "forward": {"rev-vdW-DF2_zero_point_change_to_the_top_eV": -0.03, "rev-vdW-DF2_prefactor_over_the_top_at_300_°C_per_s": "4.3e+13", "log10_rate_constant_per_s": {"rev-vdW-DF2": [10.5, 11.2, 11.6], "r²SCAN+rVV10": [10.0, 10.7, 11.2], "optB88-vdW": [10.4, 11.0, 11.5], "RPBE": [9.2, 10.1, 10.7], "range": [1.3, 1.1, 0.9], "range_without_RPBE": [0.5, 0.5, 0.4]}}, "backward": {"rev-vdW-DF2_zero_point_change_to_the_top_eV": 0.0, "rev-vdW-DF2_prefactor_over_the_top_at_300_°C_per_s": "2.8e+12", "log10_rate_constant_per_s": {"rev-vdW-DF2": [-4.0, -1.1, 1.0], "r²SCAN+rVV10": [-3.2, -0.4, 1.6], "optB88-vdW": [-3.7, -0.9, 1.2], "RPBE": [-6.8, -3.4, -1.0], "range": [3.6, 3.0, 2.6], "range_without_RPBE": [0.8, 0.7, 0.6]}}}, "in_rev-vdW-DF2": {"apart": {"Mo(PF3)4*": "Mo to 2 Mo and 2 Si; F to 1 Mo (×2)", "Mo(PF3)3*": "Mo to 2 Mo and 2 Si; P to 1 Mo (×2)", "PF3*": "P to 1 Mo"}, "along_the_path": {"before": {"eV_against_the_top_on_the_structures_mesh": 0.0, "parting_Mo1–P7_Å": 3.06, "bonded": "Mo to 2 Mo and 2 Si; F to 1 Mo (×2); P to 1 Mo"}, "top": {"eV_against_the_top_on_the_structures_mesh": 0.0, "parting_Mo1–P7_Å": 3.06, "bonded": "Mo to 2 Mo and 2 Si; F to 1 Mo (×2); P to 1 Mo"}, "after": {"eV_against_the_top_on_the_structures_mesh": -0.5, "parting_Mo1–P7_Å": 3.68, "bonded": "Mo to 1 Mo and 2 Si; P to 1 Mo"}}, "at_the_top": {"bonds_to_the_slab_Å": {"Mo1–Si(s)": [2.5, 2.56], "Mo1–Mo(s)": [3.03, 3.22], "F4–Mo(s)": [2.53], "P7–Mo(s)": [2.33], "F16–Mo(s)": [2.56]}, "own_bonds_Å": {"Mo1–P3": 2.36, "F2–P3": 1.58, "P3–F4": 1.65, "P3–F5": 1.58, "Mo1–P7": 3.06, "F6–P7": 1.6, "P7–F8": 1.6, "Mo1–F9": 2.56, "P7–F9": 1.66, "Mo1–P11": 2.28, "F10–P11": 1.6, "P11–F12": 1.6, "P11–F13": 1.6, "Mo1–P15": 2.37, "F14–P15": 1.58, "P15–F16": 1.63, "P15–F17": 1.59}, "bader_charge_e": -0.78, "bader_charges_e": {"Mo1": 0.5, "F2": -0.78, "P3": 2.12, "F4": -0.8, "F5": -0.8, "F6": -0.8, "P7": 1.95, "F8": -0.81, "F9": -0.79, "F10": -0.79, "P11": 2.07, "F12": -0.81, "F13": -0.81, "F14": -0.78, "P15": 2.17, "F16": -0.81, "F17": -0.8}, "work_function_eV": {"clean": 4.45, "with_it": 5.09}, "d_band_centre_of_the_bonded_atoms_when_clean_eV": -0.11, "largest_move_of_a_slab_atom_Å": 0.17, "wavenumbers_cm-1": "32 33 44 51 58 63 70 73 78 83 86 100 103 112 132 158 175 186 194 196 201 212 215 223 239 280 302 333 340 344 347 350 355 367 375 466 476 484 496 611 612 659 741 750 758 763 764 780 801 815 835", "structure_Å": "Mo1 0.00 0.00 2.12; F2 0.23 2.41 4.44; P3 -0.33 2.18 2.98; F4 0.33 3.57 2.38; F5 -1.76 2.82 3.17; F6 4.35 0.00 2.93; P7 3.01 0.56 2.27; F8 3.16 2.05 2.84; F9 2.10 0.11 3.58; F10 -2.07 -0.15 4.75; P11 -1.99 -0.37 3.17; F12 -3.34 0.44 2.87; F13 -2.65 -1.83 3.20; F14 0.13 -2.46 4.49; P15 0.49 -2.16 2.98; F16 -0.14 -3.56 2.41; F17 1.99 -2.68 3.05; Si(s) 0.16 1.46 0.02; Si(s) 0.13 -1.39 0.05; Mo(s) -2.12 0.02 -0.04; Mo(s) 2.46 0.10 0.04; Mo(s) 0.15 4.01 -0.10; Mo(s) 0.15 -3.91 -0.10"}}, "notes": ["Whatever has over nine atoms other than H is in a wider cell than the rest. Each energy is taken against its own cell's clean slab.", "Another path has a saddle in rev-vdW-DF2, at +0.59 eV from this top."], "notes_on_the_results": {"doubts": ["Mo(PF3)3* has a ligand that touches its Mo only by another atom than the usual P, which is 3.66 Å away."]}, "run_times": ["a search for a fragment's poses with the learned potential PET-MAD (125 atoms): 1,093 s on 16 vCPUs (Intel Xeon).", "a search for a step's saddles with the learned potential PET-MAD (125 atoms): 1,286 s on 16 vCPUs (Intel Xeon).", "rev-vdW-DF2 search for a saddle and its ends in our DFT code, with the learned potential PET-MAD choosing the steps, 2 runs (125 atoms): 714 to 2,133 s each on 16 vCPUs (AMD EPYC).", "rev-vdW-DF2 relaxation of a slab in our DFT code (108 atoms): 53 s on 16 vCPUs (Intel Xeon).", "rev-vdW-DF2 single point on a slab in our DFT code, with a search for lower electronic states, 3 runs (108 to 125 atoms): 39 to 999 s each on 16 vCPUs (AMD EPYC, Intel Xeon).", "r²SCAN+rVV10 single point on a slab in our DFT code, with a search for lower electronic states, 2 runs (108 to 125 atoms): 535 to 594 s each on 16 vCPUs (Intel Xeon).", "optB88-vdW single point on a slab in our DFT code, with a search for lower electronic states, 2 runs (108 to 125 atoms): 76 to 147 s each on 16 vCPUs (AMD EPYC, Intel Xeon).", "RPBE single point on a slab in our DFT code, with a search for lower electronic states, 2 runs (108 to 125 atoms): 80 to 95 s each on 16 vCPUs (Intel Xeon).", "searches for saddles and their ends with a learned potential, and not DFT (125 atoms): 35 s on one shared H100.", "rev-vdW-DF2 force constants of an adsorbate by finite differences in our DFT code, 3 runs (125 atoms): 568 to 1,540 s each on 16 vCPUs (AMD EPYC)."]}